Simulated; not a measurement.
{"formula": "RaCuCmO2(BO3)", "space_group": "P4bm", "property": "band gap", "method": {"name": "HSE06, without phonons or spin–orbit coupling", "program": "dft", "known_error": "We have no test on such magnets, and in our tests on four magnetic dioxides of actinides HSE06 missed the measured gap by 0.3 eV on average."}, "notes": ["Excitations within a partly filled d shell can absorb light far below this gap.", "HSE06 with spin–orbit coupling isn't set up here for magnets.", "Spin–orbit coupling, which is left out, may change this gap.", "The remaining notes are on the crystal's structure and ground state.", "Nearly all the compounds of Cm and Ra from which the hull is built are copies of like elements' compounds, so a missing competing phase is likelier than usual.", "r²SCAN can choose the wrong magnetic order, or give one to a crystal that really has none."], "structure": {"cell": {"a": 5.544, "c": 7.642}, "sites": [["Ra", "2a", 0, 0, 0], ["Cu", "2b", 0.5, 0, 0.2847], ["Cm", "2a", 0, 0, 0.496], ["B", "2b", 0.5, 0, 0.7527], ["O", "2b", 0.5, 0, 0.9338], ["O", "4c", 0.1545, 0.6545, 0.6655], ["O", "4c", 0.2531, 0.7531, 0.296]], "relaxed_in": "r²SCAN", "starting_structure": "a guess, made by putting other elements into another crystal's structure, with its cell estimated from like compounds, by learned potentials and a fit to DFT's volumes"}, "values": {"band_gap_eV": 2.69, "gap_type": "indirect", "valence_top_at": "X", "conduction_bottom_at": "M", "least_direct_gap_eV": 3.24, "least_direct_gap_at": "A", "band_gap_with_spin_orbit_eV": null}, "ground_state": {"method": "r²SCAN", "program": "dft", "energy_above_hull_meV_per_atom": 0, "band_gap_eV": 0.49, "band_gap_with_spin_orbit_eV": 0.41, "magnetic_order": "antiferromagnetic"}, "run_times": {"this_property": ["HSE06 single point (18 atoms, 32 k-points, spin-polarised): 4.6 min on 16 vCPUs (Intel Xeon)."]}}